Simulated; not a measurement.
{"formula": "BaPt(BO3)2", "space_group": "R-3", "property": "large polarons", "method": {"name": "r²SCAN, by Fröhlich's model and Feynman's solution of it, from the band masses, the Born charges and the vibrations at Γ", "program": "dft", "known_error": "In our tests on six simple semiconductors and halides, the electrons' coupling lay within 20% of the value that follows from measurements in five (listed by Devreese, arXiv:cond-mat/0004497) and was half of it in CuCl (whose measured phonon we took from memory), and holes, edges of d or f bands and compounds of Pb, Bi or Po weren't tested."}, "notes": ["Spin–orbit coupling is left out. Where an edge is made of the levels of Pt, other than s levels, it can change that carrier's mass severalfold, and the other values change with the mass.", "Masses are in electron masses, at the polar phonons' energy from each band edge, and α is the Fröhlich coupling. The model leaves out short-range forces, which can trap a carrier whatever its α.", "Here k is in the reciprocal vectors of the cell that is given.", "The remaining notes are on the crystal's structure and ground state.", "In our tests on compounds of Rh, Ir, Pd, Pt or Au with oxygen or a halogen, the gap in r²SCAN was typically 30 to 50% narrower than HSE06's, which may itself be too wide."], "values": {"electron_frohlich_coupling": 3.83, "electron_polaron_binding_meV": 178, "electron_polaron_mass_m_e": 5.3, "hole_frohlich_coupling": 4.15, "hole_polaron_binding_meV": 196, "hole_polaron_mass_m_e": null, "mean_longitudinal_polar_phonon_meV": 44}, "structure": {"cell": {"a": 4.919, "c": 17.923}, "sites": [["Ba", "3a", 0, 0, 0], ["Pt", "3b", 0, 0, 0.5], ["B", "6c", 0, 0, 0.2252], ["O", "18f", 0.0336, 0.4142, 0.898]], "relaxed_in": "r²SCAN", "starting_structure": "a calculated one, made by putting other elements into a structure from the Materials Project or the Crystallography Open Database and relaxing it with the learned potential PET-OMat"}, "ground_state": {"method": "r²SCAN", "program": "dft", "energy_above_hull_meV_per_atom": 26, "magnetic_order": "none"}, "notes_on_the_results": {"notes": ["ε∞ is 4.12 and ε₀ is 9.00, and 1/ε∞ − 1/ε₀, as a mean over directions, is 0.133. The longitudinal polar modes that screen most lie between 13 and 164 meV. One mean stands for them only roughly.", "Electrons, at the zone-boundary point k = (0, 0.5, 1): the conductivity mass is 2.1, and α uses ⟨√m⟩² = 2.1. Summed over the polar modes, α is 3.83, and with a mean phonon of 44 meV the length √(ħ/2mω) is 6.4 Å. The polaron is bound by 178 meV, and its mass is 5.3.", "Holes, at the zone-boundary point k = (0.5, 0, 0.5): the conductivity mass is 2.3, and α uses ⟨√m⟩² = 2.5. Summed over the polar modes, α is 4.15, and with a mean phonon of 44 meV the length √(ħ/2mω) is 5.8 Å. The polaron is bound by 196 meV, and its mass is 8.4. With the band's anisotropy, the coupling adds to the polaron's mass, to first order, as α = 5.21 would in a round band. By direction and band, the masses run from about 1.2 to 15 or more, so one mass stands for them only roughly. So heavy a carrier, with so short a length, may really be a small polaron, which this model doesn't describe. The band is no ellipsoid, and by a rough estimate its warping could change the polaron's mass by over a fifth. So the polaron's mass counts as no value.", "Each band within 0.12 eV of an edge is calculated out to 0.4 Å⁻¹ from it, and interpolated smoothly between the calculated directions. The conductivity mass is from the carriers' mean squared speed in those bands, by Boltzmann's weights. Their kT is set to two fifths of the phonons' energy, so that a parabolic band's current would be carried at that energy.", "For the coupling and the range of masses, a band is taken as a parabola in each direction, which understates α and the polaron's mass where it flattens further out. Where it doesn't reach the phonons' energy, the parabola is fitted where it comes nearest to that, and is rough. In the coupling, a split-off band counts by its Boltzmann factor at 300 K, or is left out if it's over 0.04 eV away and flat in some direction. A polaron's mass is the conductivity mass times the factor that Feynman's whole solution gives for the ellipsoid that best fits its band."]}, "run_times": {"this_property": ["r²SCAN DFPT Γ-point phonons, permittivity and Born charges with their ground state (10 atoms, 196 k-points, further k-points of its own for the field's response): 58 s on 4 vCPUs (Intel Xeon 6975P-C).", "r²SCAN single point with band energies, 2 runs (10 atoms, 81 k-points, bands at 189 k-points): 6 to 7 s each on 16 vCPUs.", "r²SCAN single point with band energies (10 atoms, 81 k-points, bands at 190 k-points): 25 s on 4 vCPUs (Intel Xeon).", "Together these used 9.0 vCPU-minutes."]}}